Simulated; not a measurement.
{"formula": "Sr2Pd3PtIn4", "space_group": "P-4m2", "property": "relaxed structure and formation energy", "method": {"name": "r²SCAN", "program": "our DFT code", "known_error": "On alloys and other crystals with few anions or none in our tests, it missed measured formation enthalpies by 0.05 eV per atom and volumes by 1.5% on average. Its competing phases and elements may have used any of our builds. Put on one zero, their energies agreed within 0.13 meV per atom in nine of ten, but about one magnetic run in fifty ended in another state."}, "notes": ["A learned potential took the relaxation's first steps, and DFT finished it. No distortion of lower symmetry was looked for, except any that an order of spins or orbitals brings, so the crystal may be unstable against one.", "The values with spin–orbit coupling rest on a further run, with no atom moved. All the others leave it out. In our tests on six compounds, our DFT code and VASP differed by 0.01 eV per atom on average in the coupling's effect on the formation energy.", "The hull is built from a list of measured and predicted phases of these elements, in the same method. Most of those were relaxed by a learned potential and then loosely by DFT, which in a few left the potential's cell as it was.", "In our tests the cohesive energies of 22 transition metals missed by 0.4 eV per atom on average, and a compound carries its elements' errors in proportion.", "The states at the Fermi level are averaged over about 0.1 eV.", "A label such as Pd1 counts that element's sites, in the structure's order.", "The formation energy is relative to fcc Sr (ferromagnetic in r²SCAN, unlike the real metal; the moments lower that metal by about 8 meV per Sr atom), fcc Pd (ferromagnetic in r²SCAN, unlike the real metal; the moments lower that metal by about 10 meV per Pd atom), fcc Pt and tetragonal In.", "Our list of phases has no other structure of this formula, so none was compared."], "values": {"formation_energy_eV_per_atom": -0.71, "energy_above_hull_meV_per_atom": 42, "cohesive_energy_eV_per_atom": 3.83, "band_gap_eV": 0.0, "states_at_fermi_level_per_eV_per_atom": 0.47, "unenhanced_sommerfeld_coefficient_mJ_per_K2_per_mol_of_atoms": 1.11, "density_g_per_cm3": 8.12, "volume_Å3_per_atom": 23.51, "magnetic_order": "none", "formation_energy_with_spin_orbit_eV_per_atom": -0.699, "band_gap_with_spin_orbit_eV": 0.0, "states_at_fermi_level_with_spin_orbit_per_eV_per_atom": 0.48, "dimensions_of_bonding": 3, "is_polar": false, "nearest_neighbours_Å": {"Pd–In": 2.64, "Pt–In": 2.69, "Sr–Pd": 3.4}, "neighbours": {"Sr": "6 Pd (2 at 3.40 and 4 at 3.67 Å), 2 Pt at 3.40 Å and 9 In (4 at 3.57, 4 at 3.64 and 1 at 3.67 Å)", "Pd1": "4 In at 2.69 Å, 4 Pt at 3.37 Å and 4 Sr at 3.40 Å", "Pd2": "5 In (1 at 2.64 and 4 at 2.71 Å) and 4 Sr at 3.67 Å", "Pt": "4 In at 2.69 Å, 4 Pd at 3.37 Å and 4 Sr at 3.40 Å", "In1 and In2": "4 Pd at 2.71 Å, 4 In at 3.37 Å and 4 Sr at 3.64 Å", "In3": "3 Pd (1 at 2.64 and 2 at 2.69 Å), 2 Pt at 2.69 Å and 5 Sr (4 at 3.57 and 1 at 3.67 Å)"}, "lowest_mixture_of_other_formulas": [{"formula": "SrPd3In2", "space_group": "P6mm", "share_of_atoms": 0.6, "formation_energy_eV_per_atom": -0.719, "structure_is_from": "our own calculations"}, {"formula": "SrPtIn2", "space_group": "Cmcm", "share_of_atoms": 0.4, "formation_energy_eV_per_atom": -0.8, "structure_is_from": "the Materials Project"}], "energy_above_that_mixture_meV_per_atom": 42}, "structure": {"cell": {"a": 4.763, "c": 10.36}, "sites": [["Sr", "2g", 0, 0.5, 0.2341], ["Pd", "1a", 0, 0, 0], ["Pd", "2g", 0, 0.5, 0.6249], ["Pt", "1b", 0.5, 0.5, 0], ["In", "1c", 0.5, 0.5, 0.5], ["In", "1d", 0, 0, 0.5], ["In", "2g", 0, 0.5, 0.8797]], "relaxed_in": "r²SCAN", "before_relaxation": {"source": "a calculated one from the Alexandria database", "space_group": "P-4m2", "cell": {"a": 4.729, "c": 10.772}, "sites": [["Sr", "2g", 0, 0.5, 0.2341], ["Pd", "1a", 0, 0, 0], ["Pd", "2g", 0, 0.5, 0.6302], ["Pt", "1b", 0.5, 0.5, 0], ["In", "1c", 0.5, 0.5, 0.5], ["In", "1d", 0, 0, 0.5], ["In", "2g", 0, 0.5, 0.8775]]}}, "notes_on_the_results": {"notes": ["No lower state came from starting with parallel spins."]}, "run_times": {"relaxation_and_ground_state": ["The learned potential PET-MAD, first guess at the structure, which DFT may not use (10 atoms): 11 s on 4 vCPUs (AMD EPYC).", "Our DFT code, r²SCAN single point, 5 runs (10 atoms): from 13 s (144 k-points, light settings) to 30 s (384 k-points) on 4 vCPUs (AMD EPYC), summing to 1.8 min.", "Our DFT code, r²SCAN relaxation (10 atoms, 192 k-points, 6 steps): 14 s on 16 vCPUs (AMD EPYC).", "Our DFT code, r²SCAN single point with band energies (10 atoms, 192 k-points, bands at 121 k-points): 21 s on 16 vCPUs (AMD EPYC).", "Our DFT code, r²SCAN single point with density of states (10 atoms, 72 k-points, 576-point k-mesh for the density of states): 27 s on 4 vCPUs (AMD EPYC).", "Our DFT code, r²SCAN+SOC single point with density of states (10 atoms, 72 k-points, 576-point k-mesh for the density of states): 31 s on 16 vCPUs (AMD EPYC).", "Together these used 27 vCPU-minutes."]}}